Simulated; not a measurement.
{"formula": "K2SO4", "space_group": "Pnma", "property": "relaxed structure and ground state", "method": {"name": "LDA", "program": "dft", "in_general": "The crystal is relaxed with density functional theory in a plane-wave PAW code, using LDA, the local density approximation, with spin. DFT starts from a learned potential's guess (PET-MAD or PET-OMat) where that lies near the starting structure, and from the starting structure too where the guess goes far. A few collinear magnetic orders are tried wherever a moment survives, and the relaxation keeps the starting symmetry unless such an order lowers it. All this is at 0 K, for perfectly ordered crystals, without zero-point energy, spin–orbit coupling, a Hubbard U or long-range dispersion forces.", "caveats": ["Its PAW files were made for PBE, and in tests two programs' LDA formation energies typically differed by 0.01 eV per atom, and by 0.02 in oxides."]}, "values": {"volume_Å3_per_atom": 14.16, "density_g_per_cm3": 2.92, "formation_energy_eV_per_atom": -2.195, "band_gap_eV": 5.74, "least_direct_gap_eV": 5.74, "magnetic_order": "none"}, "structure": {"cell": {"a": 7.254, "b": 5.588, "c": 9.778}, "sites": [["K", "4c", 0.0122, 0.25, 0.2012], ["K", "4c", 0.3312, 0.25, 0.9105], ["S", "4c", 0.2676, 0.25, 0.5796], ["O", "4c", 0.1998, 0.25, 0.4362], ["O", "4c", 0.4709, 0.25, 0.5832], ["O", "8d", 0.1961, 0.0335, 0.6494]], "relaxed_in": "LDA", "starting_structure": "a measured one from the Crystallography Open Database", "before_relaxation": {"space_group": "Pnma", "cell": {"a": 7.478, "b": 5.77, "c": 10.071}, "sites": [["K", "4c", 0.0109, 0.25, 0.2045], ["K", "4c", 0.326, 0.25, 0.9106], ["S", "4c", 0.267, 0.25, 0.5801], ["O", "4c", 0.2024, 0.25, 0.4415], ["O", "4c", 0.4632, 0.25, 0.5838], ["O", "8d", 0.1983, 0.0412, 0.6478]]}}, "measured": ["Measured at 296 K: a = 7.478 Å, b = 5.770 Å and c = 10.071 Å (Ojima et al., Acta Crystallographica B, 1995; COD 2101318). The relaxed volume is 8.8% smaller. In the measured cell, the relaxed fractional coordinates put every atom within 0.06 Å of its measured place."], "notes_on_the_results": {"notes": ["Relaxed K₂SO₄: space group Pnma, 28 atoms in the primitive cell, 14.16 Å³ per atom, 2.92 g/cm³", "Neighbours: K1 has 9 O at 2.63 to 3.03 Å. K2 has 10 O at 2.61 to 3.07 Å [1 more O at 3.36 Å]. S has 4 O (3 at 1.48 and 1 at 1.49 Å). O1 has 1 S at 1.49 Å and 5 K at 2.64 to 3.07 Å. O2 has 1 S at 1.48 Å and 4 K (1 at 2.61, 1 at 2.80 and 2 at 3.03 Å). O3 has 1 S at 1.48 Å and 5 K at 2.63 to 2.99 Å. The shortest K–S distance is 3.17 Å and K–K 3.64 Å.", "Formation energy: −2.195 eV per atom, from bcc K (space group Im-3m), orthorhombic S₈ (space group Fddd) and O₂ molecules.", "Magnetism: no moments survive from a start with parallel spins.", "Band gap (LDA): 5.74 eV, direct, at Γ."]}, "run_times": {"this_calculation": ["LDA single point, 2 runs (28 atoms): 20 s (96 k-points) and 24 s (24 k-points, spin-polarised) on 4 vCPUs.", "LDA relaxation (28 atoms, 24 k-points, 6 steps): 64 s on 4 vCPUs (Intel Xeon).", "LDA single point with band energies (28 atoms, 24 k-points, bands at 57 k-points): 7 s on 16 vCPUs (AMD EPYC).", "LDA single point with band energies (28 atoms, 24 k-points, bands at 14 k-points): 33 s on 4 vCPUs (Intel Xeon).", "Together these used 11 vCPU-minutes."]}}